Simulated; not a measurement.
{"formula": "Li2CuO2F", "space_group": "C2/m", "property": "spin–orbit splittings at the band edges", "method": {"name": "r²SCAN with spin–orbit coupling", "program": "dft", "known_error": "In our tests on 11 semiconductors with no atom heavier than tellurium, r²SCAN's split-off energies were typically 5% under the measured ones (in Carrier and Wei, arXiv:cond-mat/0403409), while its gaps are usually too narrow, and its spin splittings have had only one test against measurement (Sakano et al., arXiv:1205.3005)."}, "notes": ["The bands, and so the gap, were made self-consistent with spin–orbit coupling, with no atom moved.", "The crystal has an inversion, which with time reversal keeps every level twofold, so no band's spins are split.", "Coordinates of k are in the reciprocal axes of the conventional cell.", "The remaining notes are on the crystal's structure and ground state.", "In our tests on oxides and fluorides of Cu or Ag that is beyond divalent, the gap in r²SCAN was typically 45 to 65% narrower than HSE06's, which may itself be too wide."], "structure": {"cell": {"a": 5.582, "b": 2.705, "c": 14.538, "beta": 100.76}, "sites": [["Li", "2a", 0, 0, 0], ["Li", "2d", 0, 0.5, 0.5], ["Li", "4i", 0.1743, 0, 0.8375], ["Cu", "4i", 0.343, 0, 0.6692], ["O", "4i", 0.1611, 0, 0.2465], ["O", "4i", 0.1537, 0, 0.4152], ["F", "4i", 0.3892, 0, 0.0793]], "relaxed_in": "r²SCAN", "starting_structure": "a calculated one, made by putting other elements into a structure from the Materials Project or the Crystallography Open Database and relaxing it with the learned potential PET-OMat"}, "values": {"r²SCAN_gap_without_the_coupling_eV": 0.91, "r²SCAN_gap_with_the_coupling_eV": 0.91, "valence_top_at": "near k = (0.02, 0, 0.26)", "conduction_bottom_at": "near k = (0.02, 0.28, −0.02)", "valence_spin_splitting_meV": 0, "valence_spin_splitting_coefficient_α_eV_Å": 0, "conduction_spin_splitting_meV": 0, "conduction_spin_splitting_coefficient_α_eV_Å": 0}, "ground_state": {"method": "r²SCAN", "program": "dft", "energy_above_hull_meV_per_atom": 33, "magnetic_order": "none"}, "notes_on_the_results": {"notes": ["Without the coupling, neither edge is a threefold level that lies clear of the other bands, so no split-off energy is given."]}, "run_times": {"this_property": ["r²SCAN+SOC single point with band energies (12 atoms, 150 k-points, with a search for the band edges over many further k-points): 13 s on 16 vCPUs (AMD EPYC)."]}}